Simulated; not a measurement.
{"formula": "Mg2Cd3Se5", "space_group": "I-4m2", "property": "point defect", "of": {"defect": "Li on Mg's site"}, "method": {"name": "r²SCAN+rVV10 supercell at one k-point, searched from several starting structures in PBEsol, corrected for its size, and set against HSE06's band edges", "program": "VASP 6.6.1, with our DFT code for the band edges and the permittivity, and pydefect 0.10.1 for the correction", "known_error": "Twenty-four acceptors' levels were 0.26 eV from measured ones on average, and mostly too deep, and localised holes were up to 0.8 eV too deep; formation energies were 0.5 eV off for Schottky and Frenkel pairs, nearly all in halides, and a like calculation of neutral oxygen vacancies was 0.8 eV off."}, "notes": ["Charges from +1 to −1 were calculated, in a supercell of 50 atoms whose images lie 9.6 Å apart. There, at one mean-value k-point, away from Γ, VASP relaxed ten defect structures with PBEsol, and then, with r²SCAN+rVV10, the best at each charge that the defect held. A relaxation stops, often at its first step in the second functional, once it is predicted to gain under 4 meV more in the first or 8 meV in the second, and that gain is counted. One that runs out of steps may have up to 50 meV left. The size correction (after Kumagai and Oba) uses a static permittivity of 8.2 to 8.4 by axis.", "Only the nearest neighbours are listed, so longer bonds may be left out.", "The remaining notes are on the crystal's structure and ground state.", "The gap in r²SCAN+rVV10 is typically 20 to 30% too narrow, by our tests."], "caution": "Some of these results are doubtful; see the notes after them.", "structure": {"cell": {"a": 4.272, "c": 30.034}, "sites": [["Mg", "4e", 0, 0, 0.4008], ["Cd", "2a", 0, 0, 0], ["Cd", "4e", 0, 0, 0.1984], ["Se", "2c", 0, 0.5, 0.25], ["Se", "4f", 0, 0.5, 0.0518], ["Se", "4f", 0, 0.5, 0.6466]], "relaxed_in": "r²SCAN+rVV10", "starting_structure": "a calculated one, made by putting other elements into a structure from the Materials Project or the Crystallography Open Database and relaxing it with the learned potential PET-OMat"}, "values": {"host_band_gap_eV": 2.25, "stable_charges": [0, -1], "further_charges_may_be_stable": true, "transition_levels": [{"charges": "0/-1", "above_valence_band_eV": 0.4, "below_conduction_band_eV": 1.85, "kind": "hole localised at the defect"}], "formation_energy_with_fermi_level_at_valence_band_top_eV": {"+1": 1.12, "0": 1.09, "-1": 1.49}, "formation_energy_with_fermi_level_in_mid_gap_eV": 0.36, "growth_for_these_energies": {"favours_the_defect": "most", "chemical_potentials_from_elements_at_0_K_eV": {"Li": -2.1, "Mg": -2.88}, "in_equilibrium_with": ["the phases into which the crystal would decompose, in its place", "solid MgSe from the Materials Project", "solid Li₂Se from the Materials Project", "solid MgSe₂ from the Materials Project"]}, "unpaired_electrons": {"0": 1, "-1": 0}, "capture_of_a_carrier": {"charge_before": 0, "captures": "electron", "zero_phonon_line_eV": 1.85, "relaxation_energy_eV": 0.57, "mean_phonon_energy_meV": 23, "huang_rhys_factor": 24.5, "classical_barrier_to_nonradiative_capture_eV": 0.73, "emission_peak_if_radiative_eV": 1.29, "emission_width_at_300_K_eV": 0.42}}, "ground_state": {"method": "r²SCAN+rVV10", "program": "our DFT code", "energy_above_hull_meV_per_atom": 12, "magnetic_order": "none"}, "notes_on_the_results": {"notes": ["Aligned by the mean electrostatic potential, HSE06's valence-band top lies 0.30 eV below r²SCAN+rVV10's, and its conduction-band bottom 0.19 eV above r²SCAN+rVV10's, whose gap is 1.77 eV with the supercell's settings. Unless it is said below, a deep level stays put while those edges move, so its depth changes by that edge's shift.", "At the level (0/−1) the hole is localised on a single Se (one with 2 Cd, 1 Li and 1 Mg neighbours). Its energy is taken from the orbital that it empties, in the distorted cell with that orbital filled, since r²SCAN would spread it out, and moves with the valence-band top from r²SCAN to HSE06. It isn't known whether the defect can turn positive, since no starting structure put a second hole into the first one's distortion.", "At a charge of −1, it has 4 Se at 2.52 Å, where Mg had 4 Se at 2.57 Å. At a charge of 0 the defect has the localised hole. 66% of its orbital is on one Se. The Se's bond to Li, of 2.52 Å, lengthens by 0.57 Å, its bond to Mg, of 2.53 Å, lengthens by 0.08 Å, and its 2 bonds to Cd, of 2.61 Å, lengthen by 0.08 Å. The Se moves 0.42 Å relative to those neighbours.", "At a charge of +1 it or the atoms near it can rearrange, but the best such structure that was found misses being stable by 0.03 eV where it comes nearest: it has 4 Se at 2.40 to 2.55 Å, where Mg had 4 Se at 2.57 Å, and lies 0.5 Å off the site, and 2 Se atoms have moved 0.9 Å off their sites, and two Se have formed a bond of 2.43 Å.", "These energies put the crystal 12 meV per atom above its competing phases of other formulas, which is within the functional's error, so it is taken as level with them, which narrows the chemical potentials' range or fixes them.", "At a charge of 0 the defect can capture an electron from the conduction-band bottom, which frees 1.85 eV. The atoms then move, by 5.1 amu^½ Å in mass-weighted distance, and give 0.57 eV to phonons, so the emission peaks at 1.29 eV. Of that relaxation, 0.09 eV is the correction for the cell's size, mostly for the ions' polarisation beyond it. The motion and its forces are only those within the cell. By the forces that set off that motion, the phonons' mean energy is 23 meV, and so the Huang–Rhys factor is 25. That makes the band 0.27 eV wide at half its height in the cold, and 0.42 eV at 300 K. The two states' parabolas cross 0.73 eV up, which is the classical barrier to capture without light. Any error in HSE06's gap passes into these energies. Stiff modes rule the phonons' mean energy, so the Huang–Rhys factor is a lower bound. In our tests in GaN, this method's emission peaks were 0.15 to 0.9 eV too low.", "With the Fermi level less than 0.77 eV below the conduction-band bottom its energy is below zero, so it would form until it had pushed the Fermi level back."]}, "run_times": {"this_property": ["Our DFT code, r²SCAN single point, 2 runs (10 atoms): 13 s (49 k-points) and 19 s (144 k-points) on 4 vCPUs (AMD EPYC).", "Our DFT code, r²SCAN single point with band energies, 2 runs (10 atoms, 49 k-points): 12 s (bands at 3 k-points) and 20 s (bands at 33 k-points) on 4 vCPUs (AMD EPYC).", "Our DFT code, HSE06 single point (10 atoms, 49 k-points): 53 s on 16 vCPUs (AMD EPYC).", "Our DFT code, r²SCAN single point with band energies (10 atoms, 81 k-points, bands at 4 k-points): 10 s on 4 vCPUs (Intel Xeon 6975P-C).", "Our DFT code, r²SCAN DFPT Γ-point phonons, permittivity and Born charges with their ground state (10 atoms, 81 k-points, further k-points of its own for the field's response): 3.2 min on 4 vCPUs (Intel Xeon 6975P-C).", "pydefect, finite-size charge corrections, 15 runs: 2 to 4 s each on 4 vCPUs (AMD EPYC), summing to 41 s.", "Its runs, timed or not, include those on the perfect crystal, and any on an element, but not those behind its hull of competing phases."]}}